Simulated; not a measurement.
{"formula": "Pd4Au3In", "space_group": "I4/mmm", "property": "electron–phonon coupling and superconductivity", "method": {"name": "Harmonic phonons and their coupling to the electrons by linear response in r²SCAN, without spin–orbit coupling, and then the isotropic Eliashberg equations, with an assumed μ* of 0.13, the conventional value (arXiv:cond-mat/9604124), which we take at the phonons' root mean square energy", "program": "dft", "known_error": "In our tests on 39 superconductors it gave 0.3 to 5.5 times the measured transition temperature, and typically 1.3 times, on 20 its λ was typically 1.5 times the value inferred from experiment, and a few metals that hardly superconduct, or don't, got transitions of up to 12 K."}, "notes": ["The mesh of phonons stands for a supercell 12 Å wide. The electrons' smearing of 0.4 eV, with which the phonons were calculated, can hide a weak charge-density wave. For the sums over the Fermi surface, the phonons and their coupling were interpolated onto a much denser mesh.", "Spin–orbit coupling is left out, which may matter with Au.", "A transition temperature of zero means that none was found down to 0.1 K."], "caution": "Some of these results are doubtful; see the notes after them.", "values": {"electron_phonon_coupling_lambda": 0.08, "lambda_by_the_element_that_moves": {"Pd": 0.04, "Au": 0.04, "In": 0.01}, "three_lowest_branches_share_of_lambda_percent": 25, "most_strongly_coupled_share_of_the_zone_that_gives_half_of_lambda_percent": 41, "superconducting_temperature_K": 0.0, "superconducting_temperature_at_other_mu_star_K": {"0.10": 0, "0.16": 0}, "superconducting_temperature_anisotropic_K": 0.0, "sommerfeld_coefficient_with_phonon_enhancement_mJ_per_K2_per_mol_of_formula_units": 3.6, "states_of_both_spins_at_fermi_level_per_eV_per_atom": 0.18, "plasma_energy_eV": 4.5, "root_mean_square_fermi_speed_1e6_m_per_s": 0.84, "coupling_weighted_logarithmic_mean_phonon_energy_meV": 11, "coupling_weighted_root_mean_square_phonon_energy_meV": 13, "lambda_times_mean_square_phonon_energy_meV2": 15, "phonon_energy_below_which_half_of_lambda_lies_meV": 12, "highest_phonon_energy_meV": 23}, "structure": {"cell": {"a": 4.227, "c": 14.701}, "sites": [["Pd", "8g", 0, 0.5, 0.1237], ["Au", "2a", 0, 0, 0], ["Au", "4e", 0, 0, 0.2491], ["In", "2b", 0, 0, 0.5]], "relaxed_in": "r²SCAN", "starting_structure": "a calculated one from the Alexandria database"}, "ground_state": {"method": "r²SCAN", "program": "dft", "energy_above_hull_meV_per_atom": 0, "magnetic_order": "none"}, "notes_on_the_results": {"notes": ["With an eighth of the points on the mesh for the Fermi surface, λ comes out within 1%. The full mesh's density of states is within 3% of the converged one. The phonons' own mesh wasn't refined. The phonons were calculated directly at none of the wavevectors that would double the primitive cell, so an instability there could be missed."]}, "run_times": {"this_property": ["r²SCAN single point, 2 runs (8 atoms): 9 s (64 k-points) and 21 s (800 k-points) on 4 vCPUs (Intel Xeon).", "r²SCAN relaxation (8 atoms, 400 k-points, 6 steps): 27 s on 4 vCPUs (Intel Xeon).", "r²SCAN DFPT electron–phonon coupling with its ground state, Boltzmann resistivity and Eliashberg equations (8 atoms, 243 k-points, 9-point q-mesh, 4,608-point fine k- and q-mesh): 26 min on 60 vCPUs (Intel Xeon).", "Together these used 26 vCPU-hours."]}}